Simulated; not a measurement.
{"step": "IrF6* + H* → IrF5* + HF*", "face": "IrSi(011)", "about": "Part of a network of reactions for the thermal atomic layer deposition of IrSi on itself. The slab was cut from the crystal at rev-vdW-DF2's lattice (a = 5.556, b = 3.295, c = 6.265 Å), and is 7.4 Å thick, with its lowest 50% of atoms held and Si outermost. In rev-vdW-DF2 it had the lowest surface energy, by only 1 to 3%, of 38 endings of 9 low-index faces that aren't polar, each in its smallest cell, at chemical potentials midway between those of the film's equilibria with its two neighbouring solids. In rev-vdW-DF2's tests of this slab with Cl, CO and an adatom, a finer k-mesh than the energies' moved an energy of adsorption by up to 0.03 eV (1.6%), and more held layers by 0.07 eV (4.1%), where the percentages are of those energies' mean size.", "method": "Plane-wave PAW DFT in our DFT code. rev-vdW-DF2 made the structures and vibrations, from starts that learned potentials proposed, and r²SCAN+rVV10, optB88-vdW and RPBE are single points on those structures. optB88-vdW is close kin to rev-vdW-DF2, so their agreement shows little, and RPBE has no dispersion, so it binds large fragments too weakly. A star marks what is adsorbed. Each fragment is alone in its cell on a clean face, where a film that grows is crowded and rough. Energies are electronic, with no zero-point energy unless they say so. The slab is Ir48Si48, with its lowest 48 atoms held, in a cell of 1.57 nm² by 25 Å, with a dipole correction. Its k-mesh is 2×2 shifted for structures and 2×2 shifted for energies, which are extrapolated from a Gaussian smearing of 0.2 eV. Each energy had a search for lower electronic states. rev-vdW-DF2's also tested for a magnet, and the other methods have spin only where it found one. Reactants and products are each at their lowest found, and apart, from runs that aren't among those timed here. For a metal complex that any cycle doses, a whole silane, H2, O2, O3 and N2O, that is only among the forms in which it lands from the gas.", "search": "The learned potential PET-MAD began 36 scans and 80 guesses with the bonds half made, and refined the lowest.", "known_errors": ["Against 9 binding energies of H, O and small molecules on Ru, Rh and Ir, derived from measurements, the mean absolute error was 0.33 eV (29% of the mean size) in rev-vdW-DF2, 0.49 (43%) in r²SCAN+rVV10, 0.33 (29%) in optB88-vdW and 0.29 (25%) in RPBE. In rev-vdW-DF2, all of them were too strong. RPBE's error is mostly that of NH₃ and two alkanes, which it binds too weakly or not at all. In rev-vdW-DF2, 7 differences between them of over 0.2 eV (0.61 on average) were 25% off, and 100% had the right sign. So rev-vdW-DF2 missed our pass mark (0.2 eV and 25%, with differences under 50% off and 85% right in sign). Trends between faces are barely tested. No measured case had a halogen, a precursor or a large ligand, or was on Mo or a compound.", "In all 26 whole reactions that were checked against tabulated enthalpies (of metal halides, carbonyls and RuO₄), all four methods put the way from the gaseous precursor to the film too far uphill, by a mean 1.6 to 1.9 eV a molecule (47% to 57% of the mean size). Their spread doesn't show this error, and how it's shared among the steps is unknown.", "A random 162 steps were searched again on PET-MAD alone, about three times as hard and from another seed. In rev-vdW-DF2 its top was over 0.1 eV lower (about 14% of a typical barrier) in 24, and that much higher in 11. Only 10 of the lower ones were converged saddles that lead to the products, and those were at most 0.5 eV lower.", "As a test of the program alone, VASP made r²SCAN+rVV10 single points on the same structures for 1099 steps of smaller fragments without spin. Its barriers differed from our DFT code's by a mean 0.004 eV (0.6% of their mean size), and by at most 0.03."], "outcome": "Its barrier is unknown, which doesn't show that the step is slow. The search with the potential found no path from these reactants to these products.", "reaction_energy_eV": {"rev-vdW-DF2": -1.0, "r²SCAN+rVV10": -0.94, "optB88-vdW": -0.95, "RPBE": -0.75, "range": "0.25 eV, 27% of their mean size (0.06 eV without RPBE)", "signs": "agree"}, "notes": ["IrF6* is taken as it lands from the gas, with no full bond from its Ir to the slab. A form with one may be much lower, and may be the one in which it lands on another face."], "run_times": ["a search for a fragment's poses with the learned potential PET-MAD (103 atoms): 620 s on 16 vCPUs (AMD EPYC).", "a search for a step's saddles with the learned potential PET-MAD (104 atoms): 2,316 s on 16 vCPUs (Intel Xeon)."]}